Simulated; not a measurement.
{"formula": "InSb4F13", "space_group": "I-4", "property": "piezoelectric response", "method": {"name": "r²SCAN, from the Berry phases and stresses of strained cells, the Born charges and the vibrations at Γ, at 0 K", "program": "dft", "known_error": "In our tests of r²SCAN on three crystals like wurtzite, d₃₃ was 2 to 20% from the measured one, and a soft crystal's coefficients, or those whose electrons' and atoms' parts largely cancel, can be much further off."}, "notes": ["The coefficients are the independent ones of one domain, in Voigt's notation, with x along a and y in the plane of a and b. e is for a held strain, and d for a free crystal. Both change sign in the inverted crystal.", "The values leave out spin–orbit coupling.", "The remaining notes are on the crystal's structure and ground state.", "The gap of a halide in r²SCAN is typically 25 to 35% too narrow, by our tests."], "caution": "Some of these results are doubtful; see the notes after them.", "structure": {"cell": {"a": 9.563, "c": 6.526}, "sites": [["In", "2a", 0, 0, 0], ["Sb", "8g", 0.0228, 0.2999, 0.4968], ["F", "2c", 0, 0.5, 0.25], ["F", "8g", 0.0715, 0.8494, 0.6578], ["F", "8g", 0.082, 0.3686, 0.9022], ["F", "8g", 0.0996, 0.7658, 0.2787]], "relaxed_in": "r²SCAN", "starting_structure": "a guess, made by putting other elements into another crystal's structure, and relaxing or resizing it with learned potentials"}, "values": {"largest_longitudinal_e_C_per_m2": null, "largest_longitudinal_d_pC_per_N": null, "largest_shear_d_pC_per_N": null, "size_of_hydrostatic_d_pC_per_N": null, "largest_longitudinal_g_mV_m_per_N": null, "largest_thickness_coupling_k2_percent": null, "largest_shear_thickness_coupling_k2_percent": null, "largest_clamped_film_e31f_C_per_m2": null, "largest_harvesting_figure_GPa": null, "e_C_per_m2": null, "d_pC_per_N": null}, "ground_state": {"method": "r²SCAN", "program": "dft", "energy_above_hull_meV_per_atom": 44, "magnetic_order": "none"}, "notes_on_the_results": {"notes": ["The numbers that follow are only as calculated, and are too unsure to count as results. With the atoms free, the lowest eigenvalue of the elastic constants, which counts a shear's constant twice, is 0.3 GPa. That rests on the vibration at 15 cm⁻¹, a small error in which would change it greatly, so the calculation can't tell whether the crystal is mechanically stable. A small error in the forces would change the coefficients e by more than a quarter, mostly through the vibration at 15 cm⁻¹. That vibration's kinetic energy is 43% In, 37% F and 20% Sb.", "Piezoelectric stress coefficients, with x along a and y in the plane of a and b: e₁₄ = −0.18, e₁₅ = −0.47, e₃₁ = −4.34 and e₃₆ = 1.51 C/m². Strain coefficients, for a free crystal, as calculated but too unsure to count: d₁₄ = −20.9, d₁₅ = −53.4, d₃₁ = −13597 and d₃₆ = 20947 pC/N.", "Elastic constants, with the atoms free and no field: C₁₁ = 26.9, C₁₂ = 17.8, C₁₃ = 16.4, C₃₃ = 50.3, C₄₄ = 8.7, C₆₆ = 7.5 and C₁₆ = 5.7 GPa.", "The longitudinal e is largest in size along (x, y, z) = (0.09, 0.81, 0.58), at +2.08 C/m². Of that, +0.01 comes from the electrons with the atoms held, and +2.07 from the atoms' shifts, to which the vibration at 15 cm⁻¹ (43% In, 37% F and 20% Sb, by kinetic energy) gives +1.64.", "The coupling k² of a plate's longitudinal thickness vibration is too unsure to count as a result, since a strain or a vibration is so soft that a small error in its stiffness would change it by more than a quarter. A shear thickness vibration's k² is too unsure to count as a result, since a small error in the forces would change it by more than a quarter.", "A clamped film's transverse coefficient e₃₁,f is too unsure to count as a result, since a small error in the forces would change it by more than a quarter.", "The strain coefficients d are too unsure to count one by one, since together they would change by more than a quarter with C₁₁, C₂₂, … C₆₆ each 1 GPa stiffer and the vibrations stiffer by their likely error. Most of that change comes from the elastic constants. So stiffened, the largest longitudinal d would be 62.8 pC/N, a plate's largest voltage coefficient g would be 163 mV m/N and the largest shear coefficient would be 266 pC/N. The crystal isn't polar, so an equal pressure on all sides gives no polarisation.", "Those oversensitive figures came out as follows: the longitudinal k² 17.4%, the shear k² 77.7%, e₃₁,f 6.01 C/m², e₃₁,f²/ε 24.4 GPa, the largest longitudinal d 6617.5 pC/N, a plate's largest g 1587.5 mV m/N and the largest shear coefficient 34326.6 pC/N.", "The lowest vibration at Γ, at 15 cm⁻¹, is too near zero to tell whether the crystal would distort."]}, "run_times": {"this_property": ["r²SCAN DFPT Γ-point phonons, permittivity and Born charges with their ground state (18 atoms, 32 k-points, further k-points of its own for the field's response): 24 s on 16 vCPUs (AMD EPYC).", "r²SCAN single point with Berry-phase polarisation, 3 runs (18 atoms, 4×4×4 k-mesh): 23 to 39 s each on 4 vCPUs (Intel Xeon), summing to 99 s.", "r²SCAN single point with Berry-phase polarisation, 2 runs (18 atoms, 4×4×4 k-mesh): 9 to 10 s each on 16 vCPUs (AMD EPYC).", "Together these used 18 vCPU-minutes."]}}